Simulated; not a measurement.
{"formula": "YPd4Au7", "space_group": "P-1", "property": "electric field gradients and quadrupole couplings", "method": {"name": "r²SCAN", "program": "our DFT code", "known_error": "These runs use's own PAW data, which differ from the ground state's."}, "notes": ["The gradients are for atoms at rest. Vzz is the tensor's principal value of largest size. A coupling is the size of eQVzz/h, for the isotope's tabulated quadrupole moment Q (Stone, IAEA, INDC(NDS)-0833, 2021). A site's number counts its element's sites in the structure's order.", "Spin–orbit coupling is left out, which can move the gradients at and beside Au. In our tests it moved some heavy elements' by next to nothing, and Bi's in Bi₂Se₃ by over half."], "caution": "Some of these results are doubtful; see the notes after them.", "structure": {"cell": {"a": 5.838, "b": 6.41, "c": 6.498, "alpha": 72.51, "beta": 63.87, "gamma": 76.77}, "sites": [["Y", "1a", 0, 0, 0], ["Pd", "2i", 0.1644, 0.6749, 0.3368], ["Pd", "2i", 0.4162, 0.6646, 0.8331], ["Au", "1d", 0.5, 0, 0], ["Au", "2i", 0.0893, 0.3484, 0.1701], ["Au", "2i", 0.2539, 0.0011, 0.4939], ["Au", "2i", 0.3369, 0.3369, 0.6624]], "relaxed_in": "r²SCAN", "starting_structure": "a calculated one from the Alexandria database"}, "values": {"sites": {"Y": {"Vzz_1e21_V_per_m2": 1.93, "asymmetry": 0.84}, "Pd1": {"Vzz_1e21_V_per_m2": 4.9, "asymmetry": 0.19, "isotope": "105Pd", "quadrupole_coupling_size_MHz": 78.2, "highest_NQR_line_MHz": 23.3}, "Pd2": {"Vzz_1e21_V_per_m2": 4.83, "asymmetry": 0.1, "isotope": "105Pd", "quadrupole_coupling_size_MHz": 77.1, "highest_NQR_line_MHz": 23.1}, "Au1": {"Vzz_1e21_V_per_m2": 24.8, "asymmetry": 0.29, "Vzz_axis": "towards a neighbouring Y", "isotope": "197Au", "quadrupole_coupling_size_MHz": 328, "highest_NQR_line_MHz": 166}, "Au2": {"Vzz_1e21_V_per_m2": 10.1, "asymmetry": 0.16, "Vzz_axis": "along its bonds to Pd and Y", "isotope": "197Au", "quadrupole_coupling_size_MHz": 133, "highest_NQR_line_MHz": 67.0}, "Au3": {"Vzz_1e21_V_per_m2": 10.1, "asymmetry": 0.27, "Vzz_axis": "along its bonds to Au and Y", "isotope": "197Au", "quadrupole_coupling_size_MHz": 134, "highest_NQR_line_MHz": 67.7}, "Au4": {"Vzz_1e21_V_per_m2": 14.0, "asymmetry": 0.05, "Vzz_axis": "along its bonds to Au and Y", "isotope": "197Au", "quadrupole_coupling_size_MHz": 186, "highest_NQR_line_MHz": 92.8}}}, "ground_state": {"method": "r²SCAN", "program": "our DFT code", "energy_above_hull_meV_per_atom": 33, "magnetic_order": "none"}, "notes_on_the_results": {"notes": ["By Löwdin's projections in our DFT code, Au1's d orbitals hold 9.70 electrons, and dxy + dx²−y² − (dxz + dyz)/2 − dz² is +0.07, with z along the axis of Vzz; Au3's d orbitals hold 9.73 electrons, and dxy + dx²−y² − (dxz + dyz)/2 − dz² is +0.04, with z along the axis of Vzz; Au4's d orbitals hold 9.72 electrons, and dxy + dx²−y² − (dxz + dyz)/2 − dz² is +0.03, with z along the axis of Vzz. These counts move charge from anions to cations, so they compare only between sites with like neighbours, and to about 0.03 electron. A positive imbalance makes Vzz more positive, but uneven p orbitals, which aren't counted, often outweigh it.", "The gradient at Pd1 and Pd2 is what is left of large parts that cancel. In our repeats of gradients over 0.3 × 10²¹ V/m² that passed our other checks, our DFT code's and VASP's sizes differed by over a quarter at 3 of 36 sites of Pd.", "The gradient at Au1, Au2, Au3 and Au4 is less sure than the known error says. Those of linear gold(I) were 11 to 38% too small, and those of square-planar gold(III) up to 1.9 mm/s off, most of all where the measured one is near zero.", "At Y, Pd1 and Pd2, a coarser mesh of k-points may change the gradient by up to a quarter, or by 0.04 × 10²¹ V/m² where it is small.", "Where the asymmetry is near 1, Vzz's sign and axis say little."]}, "run_times": {"this_property": ["Our DFT code, r²SCAN single point with electric field gradients (12 atoms, 990 k-points): 2.2 min on 16 vCPUs (Intel Xeon).", "Our DFT code, r²SCAN single point with electric field gradients on a coarser k-mesh as a check (12 atoms, 504 k-points): 1.9 min on 16 vCPUs (Intel Xeon).", "Our DFT code, r²SCAN single point (12 atoms, 504 k-points): 37 s on 16 vCPUs (Intel Xeon).", "Together these used 77 vCPU-minutes."]}}